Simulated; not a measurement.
{"formula": "Ag7AsS6", "space_group": "P2_13", "property": "relaxed structure and ground state", "method": {"name": "rVV10", "program": "VASP 6.6.1", "in_general": "The crystal is relaxed with density functional theory in VASP, a plane-wave PAW code, using rVV10, a nonlocal van der Waals functional, with spin. DFT starts from a learned potential's guess (PET-MAD or PET-OMat) where that lies near the starting structure, and from the starting structure too where the guess goes far. A few collinear magnetic orders are tried wherever a moment survives, and the relaxation keeps the starting symmetry unless such an order lowers it. All this is at 0 K, for perfectly ordered crystals, without zero-point energy, spin–orbit coupling or a Hubbard U. VASP gives the energies, forces and stresses, and our own optimiser moves the atoms and the cell, with the stress corrected for the finite cutoff."}, "values": {"volume_Å3_per_atom": 21.46, "density_g_per_cm3": 5.65, "formation_energy_eV_per_atom": -0.079, "band_gap_eV": 0.29, "least_direct_gap_eV": 0.29, "magnetic_order": "none"}, "structure": {"cell": {"a": 10.632}, "sites": [["Ag", "4a", 0.3484, 0.3484, 0.3484], ["Ag", "12b", 0.0131, 0.2793, 0.0071], ["Ag", "12b", 0.0742, 0.8989, 0.7378], ["As", "4a", 0.7471, 0.7471, 0.7471], ["S", "4a", 0.2159, 0.2159, 0.2159], ["S", "4a", 0.4811, 0.4811, 0.4811], ["S", "4a", 0.8695, 0.8695, 0.8695], ["S", "12b", 0.1292, 0.1188, 0.8641]], "relaxed_in": "rVV10", "starting_structure": "a measured one from the Crystallography Open Database", "before_relaxation": {"space_group": "P2_13", "cell": {"a": 10.475}, "sites": [["Ag", "4a", 0.354, 0.354, 0.354], ["Ag", "12b", 0.009, 0.2733, 0.0185], ["Ag", "12b", 0.0746, 0.9034, 0.7349], ["As", "4a", 0.7527, 0.7527, 0.7527], ["S", "4a", 0.2202, 0.2202, 0.2202], ["S", "4a", 0.4868, 0.4868, 0.4868], ["S", "4a", 0.8736, 0.8736, 0.8736], ["S", "12b", 0.1234, 0.1279, 0.8575]]}}, "measured": ["Measured at an unlisted temperature: a = 10.475 Å (Pertlik, Journal of Solid State Chemistry, 1994; COD 9012202). The relaxed volume is 4.6% larger. In the measured cell, the relaxed fractional coordinates put every atom within 0.15 Å of its measured place."], "notes_on_the_results": {"notes": ["Relaxed Ag₇AsS₆: space group P2_13, 56 atoms in the primitive cell, 21.46 Å³ per atom, 5.65 g/cm³", "Neighbours: Ag1 has 2 S at 2.44 Å (180° apart) and 3 Ag at 3.00 Å. Ag2 has 4 S (3 at 2.54 to 2.60 and 1 at 3.17 Å) and 2 Ag at 3.02 and 3.04 Å [AgS₄, with angles of 87 to 134°]. Ag3 has 4 S at 2.55 to 2.83 Å and 3 Ag (1 at 3.00, 1 at 3.02 and 1 at 3.04 Å) [AgS₄, with angles of 91 to 136°]. As has 4 S (3 at 2.23 and 1 at 2.25 Å) [AsS₄ tetrahedron]. S1 has 7 Ag (1 at 2.44, 3 at 2.55 and 3 at 3.17 Å). S2 has 7 Ag (1 at 2.44, 3 at 2.56 and 3 at 2.83 Å). S3 and S4 have 1 As at 2.23 to 2.25 Å and 3 Ag at 2.54 to 2.76 Å.", "Formation energy: −0.079 eV per atom, from fcc Ag (space group Fm-3m), grey As (space group R-3m) and orthorhombic S₈ (space group Fddd).", "Magnetism: no moments survive from a start with parallel spins.", "Band gap (rVV10): 0.29 eV, direct, at Γ."]}, "run_times": {"this_calculation": ["The learned potential PET-MAD, first guess at the structure, which DFT may not use (56 atoms): 13 s on 4 vCPUs (AMD EPYC).", "VASP, rVV10 single point, 3 runs (56 atoms): from 7.7 min (4 k-points, spin-polarised, light settings) to 13 min (16 k-points) on 32 vCPUs (AMD EPYC), summing to 31 min.", "The learned potential PET-OMat, finite-difference Hessian to precondition DFT's relaxation (56 atoms): 20 s on 4 vCPUs (Intel Xeon).", "VASP, rVV10 relaxation (56 atoms, 3×3×3 k-mesh, 5 steps): 35 min on 32 vCPUs (AMD EPYC).", "VASP, rVV10 single point with band energies (56 atoms, 3×3×3 k-mesh, bands at 45 k-points): 46 min on 32 vCPUs (AMD EPYC).", "Together these used 60 vCPU-hours."]}}